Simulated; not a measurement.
{"formula": "Tl2CdNpS4", "space_group": "P2/m", "property": "refractive index and optical absorption", "method": {"name": "r²SCAN+rVV10 by independent particles, moved to HSE06's gap, without excitons, local fields, phonons or spin–orbit coupling", "program": "dft", "known_error": "We have no test on magnets, and in our tests on 54 other crystals with direct gaps over 1.2 eV, it missed the refractive index measured below the gap by 3% on average."}, "notes": ["In a magnet one shift for all transitions is crude, and those within an ion's own shell, which colour many such crystals, are missing. With Tl and Np, spin–orbit coupling could lower the edge by anything from almost nothing to about 1.2 eV, and no value from this spectrum is corrected for that. If p, d or f levels of Tl and Np form a band edge, spin–orbit coupling mixes them, which can brighten a weak or forbidden transition, though not one that parity forbids, and can shrink the spread between polarisations. r²SCAN+rVV10 misplaces the f levels of Np, so the transitions from or to them are unreliable.", "Spin–orbit coupling, which is left out, splits a partly filled f shell, and may change the gap and this spectrum markedly.", "The onsets share the error of HSE06's gap. We have no test on such magnets, and in our tests on four magnetic dioxides of actinides HSE06 missed the measured gap by 0.3 eV on average.", "The remaining notes are on the crystal's structure and ground state.", "A partly filled 5f shell has several states in r²SCAN, and a calculation can end in one that is up to 0.1 eV per atom above the lowest, with another gap and another ranking of the magnetic orders.", "The ground state's moments on neptunium are the spins alone, without the orbital moments that spin–orbit coupling brings. The real moments on neptunium, and their order, may be quite different, or they may vanish.", "r²SCAN puts the filled 5f levels of neptunium too high and the empty ones too low, so the real gap may be much wider than r²SCAN's.", "r²SCAN+rVV10 can choose the wrong magnetic order, or give one to a crystal that really has none."], "caution": "Some of these results are doubtful; see the notes after them.", "structure": {"cell": {"a": 6.705, "b": 4.008, "c": 7.854, "beta": 107.77}, "sites": [["Tl", "1a", 0, 0, 0], ["Tl", "1e", 0.5, 0.5, 0], ["Cd", "1f", 0, 0.5, 0.5], ["Np", "1g", 0.5, 0, 0.5], ["S", "2m", 0.2376, 0, 0.6971], ["S", "2n", 0.2739, 0.5, 0.2951]], "relaxed_in": "r²SCAN+rVV10", "starting_structure": "a calculated one from the Alexandria database"}, "values": {"refractive_index_at_long_wavelengths": 2.76, "electronic_permittivity": 7.64, "refractive_index_at_589_nm": 3.1, "refractive_index_at_589_nm_by_polarisation": {"nearly perpendicular to the bc plane": 3.01, "along b": 3.09, "at 10° from c": 3.19}, "birefringence_at_long_wavelengths": 0.153, "birefringence_at_589_nm": 0.181, "abbe_number": null, "onset_of_direct_absorption_at_1_per_μm_eV": 1.98, "onset_above_band_gap_eV": 0.26, "onset_of_direct_absorption_at_10_per_μm_eV": 2.88, "direct_absorption_at_589_nm_per_μm": 3.1, "efficiency_of_an_ideal_solar_cell_0.5_μm_thick_by_direct_absorption_percent": 20.0}, "ground_state": {"method": "r²SCAN+rVV10", "program": "dft", "energy_above_hull_meV_per_atom": 24, "magnetic_order": "antiferromagnetic"}, "notes_on_the_results": {"notes": ["Every transition is moved up by 0.83 eV, which makes the least direct gap 1.80 eV, as in HSE06. The band gap in HSE06 is 1.72 eV, and without phonons nothing is absorbed between the two.", "The transition across r²SCAN+rVV10's least direct gap is forbidden or nearly so: its Kane energy 2|p|²/m is under 0.01 eV. The first transition at that point whose mean Kane energy is 1 eV or more lies 1.75 eV higher.", "Some polarisation reaches 1 per μm at 1.93 eV, and at 2.03 eV all of them do, a spread of 0.10 eV. The first polarisation lies at 19° from a and the last at 31° from c, 85° apart.", "Up to 9 eV, the mean ε₂, smoothed by 0.1 eV, has a peak of 12 at 5.5 eV.", "Light of 589 nm lies above the direct gap, so the index there is the real part of a complex one, which we haven't tested and which can change fast with the wavelength. The mean index rises by 0.1732 from 656 to 486 nm, for an Abbe number of 12.1, which doesn't count, since the crystal absorbs at or near those wavelengths.", "Sunlight (AM1.5G) offers 21.8 mA/cm² above the band gap of 1.72 eV, of which a film 500 nm thick on a mirror, with no reflection at its front, absorbs 15.3 by direct transitions. With only the radiative loss of a perfect absorber with that gap, a film's efficiency would be 20.0%."]}, "run_times": {"this_property": ["HSE06 single point with band energies, 2 runs (16 atoms, 18 k-points, bands at 11 k-points, spin-polarised): 17 to 22 min each on 16 vCPUs (Intel Xeon).", "PBEsol+U single point, 2 runs (16 atoms, 8 k-points, spin-polarised): 29 s to 2.1 min each on 4 vCPUs (Intel Xeon).", "PBEsol+U search for the lowest filling of the orbitals (16 atoms, 8 k-points, spin-polarised, light settings): 2.7 min on 4 vCPUs (Intel Xeon).", "r²SCAN+rVV10 single point with independent-particle optics, 2 runs (16 atoms, 100 k-points, spin-polarised): 6.3 min (1 k-point for the optics, 49 empty bands) and 21 min (98 empty bands, k·p interpolation between the k-points) on 16 vCPUs (Intel Xeon).", "Together these used 18 vCPU-hours."]}}